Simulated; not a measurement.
{"formula": "Ca2Pt4AlSn3", "space_group": "P-4m2", "property": "Mössbauer parameters", "of": {"nucleus": "119Sn"}, "method": {"name": "r²SCAN", "program": "dft", "known_error": "In our tests its isomer shifts missed 27 measured ones by 0.12 mm/s on average, and its splittings were typically a quarter off, and too large for tin(II)."}, "notes": ["The parameters are for atoms at rest. Velocities are for the γ ray of 23.87 keV. The splitting has the sign of eQVzz, for the excited level's tabulated quadrupole moment Q of −132 mb (Stone, IAEA, INDC(NDS)-0833, 2021). A site's number counts its element's sites in the structure's order.", "The isomer shift is against CaSnO₃ or SnO₂, from the density at the nucleus by a straight line that is fitted to the measured shifts of 27 sites. How well it ranks similar crystals hasn't been tested.", "Spin–orbit coupling is left out, which can move the gradients at and beside Pt and Sn. In our tests it moved some heavy elements' by next to nothing, and Bi's in Bi₂Se₃ by over half."], "values": {"sites": {"Sn1": {"isomer_shift_mm_per_s": 1.5, "quadrupole_splitting_mm_per_s": 0.38, "Vzz_1e21_V_per_m2": -4.62, "asymmetry": 0, "Vzz_axis": "along c"}, "Sn2": {"isomer_shift_mm_per_s": 1.62, "quadrupole_splitting_mm_per_s": 0.43, "Vzz_1e21_V_per_m2": -5.21, "asymmetry": 0.09, "Vzz_axis": "along c (towards a neighbouring Pt)"}}, "mean_isomer_shift_mm_per_s": 1.58}, "structure": {"cell": {"a": 4.406, "c": 11.004}, "sites": [["Ca", "2g", 0, 0.5, 0.2518], ["Pt", "1a", 0, 0, 0], ["Pt", "1b", 0.5, 0.5, 0], ["Pt", "2g", 0, 0.5, 0.6281], ["Al", "1c", 0.5, 0.5, 0.5], ["Sn", "1d", 0, 0, 0.5], ["Sn", "2g", 0, 0.5, 0.8654]], "relaxed_in": "r²SCAN", "starting_structure": "a calculated one from the Alexandria database"}, "ground_state": {"method": "r²SCAN", "program": "dft", "energy_above_hull_meV_per_atom": 93, "magnetic_order": "none"}, "notes_on_the_results": {"notes": ["By Löwdin's projections, Sn1's valence shell holds 1.31 s and 2.85 p electrons, of which the p orbital along the axis of Vzz holds 1.04 electrons, and the two across it 0.90 each on average; Sn2's valence shell holds 1.43 s and 2.92 p electrons, of which the p orbital along the axis of Vzz holds 0.97 electrons, and the two across it 0.98 each on average. These counts move charge from anions to cations, so they compare only between sites with like neighbours, and to about 0.03 electron. In our tests an imbalance of under 0.2 electron followed the gradient poorly. In a few test crystals an s electron was worth about +3.6 mm/s of shift, and a p electron −0.4."]}, "run_times": {"this_property": ["r²SCAN single point with electric field gradients (10 atoms, 1,960 k-points): 39 s on 16 vCPUs (Intel Xeon).", "r²SCAN single point with electric field gradients (10 atoms, 800 k-points): 80 s on 4 vCPUs (Intel Xeon).", "r²SCAN single point (10 atoms, 384 k-points): 58 s on 4 vCPUs (Intel Xeon).", "Together these used 20 vCPU-minutes."]}}